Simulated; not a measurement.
{"formula": "BaSr2", "space_group": "Immm", "property": "magnetic ground state among collinear orders", "method": {"name": "r²SCAN", "program": "dft", "known_error": "On metals with no moment on V to Ni or in an f shell in our tests, it told rightly whether a magnet has a net moment or is an antiferromagnet in 4 of 7, gave moments to 7 of 18 that have no magnetic order, and made weak magnets' moments several times too large. Its competing phases and elements may have used any of our builds. Put on one zero, their energies agreed within 0.13 meV per atom in nine of ten, but about one magnetic run in fifty ended in another state."}, "notes": ["The moments are spins alone, and a site's is that within a sphere whose radius is about 0.4 of its atom's shortest bond."], "caution": "Some of these results are doubtful; see the notes after them.", "structure": {"cell": {"a": 4.37, "b": 6.321, "c": 13.098}, "sites": [["Ba", "2a", 0, 0, 0], ["Sr", "4i", 0, 0, 0.3318]], "relaxed_in": "r²SCAN", "starting_structure": "a calculated one from the Alexandria database"}, "values": {"magnetic_order": "antiferromagnetic", "kind_of_order_is_decided_in_this_method": true, "net_moment_μB_per_formula_unit": 0.0}, "ground_state": {"method": "r²SCAN", "program": "dft", "energy_above_hull_meV_per_atom": 14}, "notes_on_the_results": {"notes": ["By their coarse meshes of k-points, the list's energies can be several meV off.", "Another structure of this formula, one built by analogy in space group C2/m, lies 10 meV per atom below the crystal.", "Spins are opposed in all of the Ba–Sr pairs at 4.35 Å and in none of the Ba–Ba pairs at 4.37 Å. The spins form alternating (011) layers, 1.9 Å apart. Only some starts reach its moments, and DFT often gives such a metal moments that the real one lacks, so this one's may not be real.", "This is the lowest state found from six collinear starts. The list's distances and energies, per Ba or Sr atom, are from rougher runs with fewer k-points, on the structure relaxed from parallel spins. With the two compared states relaxed and with the full k-points, this state lies 12.5 meV per Ba or Sr atom below the state without moments.", "In its magnetic order, a distortion strains the crystal by up to 0.4%, which is averaged out in the structure that is given."]}}